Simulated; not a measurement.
{"formula": "RaSrCu3AmO7", "space_group": "Pmm2", "property": "plasma frequency and Fermi velocity", "method": {"name": "r²SCAN+U (U = 3 eV on Cu)", "program": "The DFT code and BoltzTraP2 26.3.1", "known_error": "In our tests on 28 metals, its plasma frequencies missed the measured ones by 13% in the median and were mostly too high, most of all in the magnets Fe and FeSn, at 1.7 and 2.6 times the measured."}, "notes": ["BoltzTraP2 interpolated the bands from 10817 irreducible k-points. The sums over the Fermi surface are at 300 K, without spin–orbit coupling, averaged over magnetic domains. The plasma frequency is Drude's, unscreened. All electrons are taken to have one mean free path λ, which isn't calculated. Correlations that make electrons heavier are left out.", "In reality an actinide's 5f bands are much changed by spin–orbit coupling and by correlation, which are left out, so these figures are only a rough guide wherever those bands reach the Fermi level.", "These figures depend on the U, and this method can leave a real Mott insulator metallic.", "These are the figures of the magnetic order that is given, and can change much with that order.", "The remaining notes are on the crystal's structure and ground state.", "Nearly all the compounds of Am and Ra from which the hull is built are copies of like elements' compounds, so a missing competing phase is likelier than usual.", "A partly filled 5f shell has several states in r²SCAN, and a calculation can end in one that is up to 0.1 eV per atom above the lowest, with another gap and another ranking of the magnetic orders. In our tests against measurement, r²SCAN bound trivalent americium too weakly, by about 0.8 eV for each Am atom, and tetravalent by 0.4. So it can make americium divalent where it really isn't.", "The ground state's moments on americium are the spins alone, without the orbital moments that spin–orbit coupling brings. In trivalent americium, the usual kind, the orbital moment cancels the spin, so americium may really have no moment.", "r²SCAN puts the filled 5f levels of americium too high and the empty ones too low, which can close a gap.", "r²SCAN+U can choose the wrong magnetic order, or give one to a crystal that really has none."], "caution": "Some of these results are doubtful; see the notes after them.", "values": {"plasma_frequency_eV": 1.53, "rms_fermi_velocity_1e5_m_per_s": 1.61, "resistivity_times_mean_free_path_1e-16_ohm_m2": 57.3, "lowest_plasma_frequency_eV": 0.27, "highest_plasma_frequency_eV": 2.58, "resistivity_times_mean_free_path_along_best_axis_1e-16_ohm_m2": 23.6, "resistivity_times_mean_free_path_along_worst_axis_1e-16_ohm_m2": null}, "structure": {"cell": {"a": 3.799, "b": 3.932, "c": 11.691}, "sites": [["Ra", "1a", 0, 0, 0], ["Sr", "1a", 0, 0, 0.3524], ["Cu", "1d", 0.5, 0.5, 0.1828], ["Cu", "1d", 0.5, 0.5, 0.5209], ["Cu", "1d", 0.5, 0.5, 0.8182], ["Am", "1a", 0, 0, 0.669], ["O", "1b", 0, 0.5, 0.5478], ["O", "1b", 0, 0.5, 0.7918], ["O", "1c", 0.5, 0, 0.1908], ["O", "1c", 0.5, 0, 0.5461], ["O", "1c", 0.5, 0, 0.7914], ["O", "1d", 0.5, 0.5, 0.0226], ["O", "1d", 0.5, 0.5, 0.341]], "relaxed_in": "r²SCAN+U (U = 3 eV on Cu)", "starting_structure": "a guess, made by putting other elements into another crystal's structure, with its cell estimated from like compounds, by learned potentials and a fit to DFT's volumes"}, "ground_state": {"method": "r²SCAN+U", "program": "dft", "energy_above_hull_meV_per_atom": 88, "magnetic_order": "antiferromagnetic"}, "notes_on_the_results": {"notes": ["The plasma frequency is 2.58 eV along b, 0.53 along a and 0.27 along c, with a root mean square of 1.53. On their own k-mesh, these sums have 0.46 states per eV and atom at the Fermi level.", "The resistivity times λ is 23.6 × 10⁻¹⁶ Ω m² along b, 111 along a and 1100 along c, with a harmonic mean of 57.3. A product of over 999 isn't given as a value, since it is only rough, and the k-mesh's noise can make it far too low.", "Its free electrons move almost only along one direction. Such a metal often opens a gap by a Peierls distortion, which needs a larger cell or less symmetry than the relaxation allows.", "The remaining notes are on the crystal's structure and ground state.", "One compound that might be among its lowest competing phases, Ra₈Sr₂Cu₁₅Am₅O₃₅ (structure by analogy, space group Pmm2, with 65 atoms in its primitive cell), went uncalculated, so the energy above the hull may be too low.", "The crystal comes out as a metal with its U, which suits insulators: a U favours moments, and an order of charges or orbitals that would open a gap can be missed."]}, "run_times": {"this_property": ["r²SCAN+U single point with band energies, 54 runs (26 atoms, 384 k-points, spin-polarised): from 8.9 min (bands at 320 k-points) to 73 min (bands at 360 k-points) on 16 vCPUs, summing to 24 h.", "BoltzTraP2, band interpolation and Boltzmann transport, 4 runs (26 atoms): from 3 s (12 bands, 75 irreducible k-points) to 12 s (13 bands, 1,302 irreducible k-points) on 4 vCPUs, summing to 23 s.", "BoltzTraP2, band interpolation and Boltzmann transport, 2 runs (26 atoms): 41 s (14 bands, 3,986 irreducible k-points) and 5.2 min (13 bands, 10,817 irreducible k-points) on 32 vCPUs.", "Together these used 392 vCPU-hours."]}}